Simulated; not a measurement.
{"formula": "Sr3O(OH)4", "space_group": "P-3m1", "property": "effective masses", "method": {"name": "r²SCAN+rVV10 without spin–orbit coupling or phonons, as the bare bands' conductivity masses, averaged over each edge's carriers at 300 K", "program": "The DFT code and BoltzTraP2 26.3.1", "known_error": "We have no test on bands as narrow as its holes', whose masses depend strongly on the functional, and whose real carriers often hop as small polarons, while in our tests the electrons' masses of 12 semiconductors were 8% off HSE06's."}, "notes": ["A carrier's mass is the harmonic mean over directions.", "The distance to the next band is the least at one k-point, among the states within 0.1 eV of the edge.", "Values are capped at 50 mₑ. A heavier mass is only rough, and the interpolation's noise can make it far too light.", "The remaining notes are on the crystal's structure and ground state.", "The gap in r²SCAN+rVV10 is typically 20 to 30% too narrow, by our tests."], "structure": {"cell": {"a": 3.771, "c": 13.155}, "sites": [["Sr", "1a", 0, 0, 0], ["Sr", "2d", "1/3", "2/3", 0.3889], ["O", "1b", 0, 0, 0.5], ["O", "2d", "1/3", "2/3", 0.0927], ["O", "2d", "1/3", "2/3", 0.7048], ["H", "2d", "1/3", "2/3", 0.1657], ["H", "2d", "1/3", "2/3", 0.7781]], "relaxed_in": "r²SCAN+rVV10", "starting_structure": "a calculated one, made by putting other elements into a structure from the Materials Project or the Crystallography Open Database and relaxing it with the learned potential PET-OMat"}, "values": {"electron_mass_mₑ": 0.49, "electron_masses_by_direction_mₑ": {"in the ab plane": 0.47, "along c": 0.52}, "electron_density_of_states_mass_mₑ": 0.48, "effective_density_of_conduction_states_at_300_K_per_cm3": 8.3e+18, "conduction_bottom_at": "Γ", "distance_to_the_next_conduction_band_eV": 0.82, "hole_mass_mₑ": 5.7, "hole_masses_by_direction_mₑ": {"in the ab plane": 3.8, "along c": "over 50"}, "hole_density_of_states_mass_mₑ": 8.4, "effective_density_of_valence_states_at_300_K_per_cm3": 6.1e+20, "valence_top_at": "Γ", "distance_to_the_next_valence_band_eV": 0.0}, "ground_state": {"method": "r²SCAN+rVV10", "program": "dft", "energy_above_hull_meV_per_atom": 40, "magnetic_order": "none"}, "notes_on_the_results": {"notes": ["Holes, whose edge lies at Γ: 3.83 mₑ in the ab plane and over 3100 along c, with a harmonic mean of 5.74. Their density-of-states mass, with all bands and valleys, is 8.41 mₑ. Two bands meet at the edge, to within 5 meV."]}, "run_times": {"this_property": ["r²SCAN+rVV10 single point with band energies, 2 runs (12 atoms, 72 k-points): 15 s (bands at 52 k-points) and 19 s (bands at 54 k-points) on 4 vCPUs.", "r²SCAN+rVV10 single point with band energies, 3 runs (12 atoms, 72 k-points): from 7 s (bands at 172 k-points) to 10 s (bands at 320 k-points) on 16 vCPUs (Intel Xeon), summing to 25 s.", "BoltzTraP2, band interpolation and Boltzmann transport (12 atoms, 4 bands, 258 irreducible k-points): 5 s on 4 vCPUs (Intel Xeon).", "Together these used 9.3 vCPU-minutes."]}}